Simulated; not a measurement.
{"formula": "RbHTeOF4", "space_group": "C2/c", "property": "dielectric response", "method": {"name": "r²SCAN perturbation theory, at 0 K", "program": "dft"}, "notes": ["Harmonic stretches of bonds to H lie several per cent above the real ones.", "Any group that turns in the real crystal, and would add to the static permittivity, is held here in one orientation.", "The indices and the reflectance, at normal incidence, hold well below the gap and above the vibrations, and the polarisability is by Clausius and Mossotti's relation. A single permittivity is a mean over directions, and the single index and the reflectance follow from the mean electronic permittivity. The principal indices are listed lowest first, and the birefringence is their spread.", "Tensors have x along a and y in the plane of a and b, and a Born tensor is that of the atom at its site's listed position, with a row for each direction of the field. An element's sites are numbered in the structure's order.", "The listed frequencies are harmonic, at Γ and transverse, with each degenerate set given once. Stability away from Γ wasn't calculated.", "The values leave out spin–orbit coupling.", "The remaining notes are on the crystal's structure and ground state.", "The gap of a halide in r²SCAN is typically 25 to 35% too narrow, by our tests."], "values": {"static_permittivity": 5.73, "electronic_permittivity": 2.25, "ionic_permittivity": 3.49, "refractive_index": 1.5, "principal_refractive_indices": [1.471, 1.511, 1.514], "birefringence": 0.043, "reflectance_below_the_gap": 0.04, "electronic_polarisability_Å3_per_formula_unit": 9.23, "static_permittivity_tensor": [[4.5, 0, -0.38], [0, 5.85, 0], [-0.38, 0, 6.85]], "electronic_permittivity_tensor": [[2.16, 0, -0.01], [0, 2.29, 0], [-0.01, 0, 2.28]], "born_charges_e": [{"site": "Rb", "mean": 1.27, "tensor": [[1.34, -0.03, 0.01], [-0.07, 1.2, 0.01], [0.01, 0, 1.27]]}, {"site": "H", "mean": 0.62, "tensor": [[0.25, -0.05, -0.05], [0.01, 1.27, 0.33], [-0.01, 0.1, 0.33]]}, {"site": "Te", "mean": 3.83, "tensor": [[3.2, -0.68, -0.19], [-0.61, 3.97, -0.11], [-0.21, -0.24, 4.32]]}, {"site": "O", "mean": -1.17, "tensor": [[-1.2, 0.35, -0.05], [0.33, -1.5, -0.02], [-0.1, 0.12, -0.81]]}, {"site": "F1", "mean": -1.09, "tensor": [[-1.01, -0.67, 0.11], [-0.38, -1.7, 0.18], [0.07, 0.2, -0.54]]}, {"site": "F2", "mean": -1.12, "tensor": [[-0.59, -0.04, 0.04], [0.01, -0.73, 0.38], [-0.15, 0.23, -2.04]]}, {"site": "F3", "mean": -1.13, "tensor": [[-0.69, 0.07, -0.04], [0.16, -0.78, -0.3], [0.22, -0.52, -1.91]]}, {"site": "F4", "mean": -1.21, "tensor": [[-1.29, 0.47, 0.17], [0.82, -1.72, -0.12], [0.17, -0.12, -0.62]]}], "infrared_active_frequencies_cm-1": [21, 37, 52, 58, 58, 67, 71, 76, 84, 94, 94, 100, 105, 128, 133, 143, 150, 162, 165, 200, 206, 218, 225, 250, 254, 326, 327, 355, 361, 384, 385, 407, 450, 467, 488, 500, 500, 669, 673, 682, 692, 1172, 1175, 3390, 3391], "permittivity_that_each_adds": [0.02, 0.03, 0.1, 0.01, 0.09, 0.21, 0.07, 0.82, 0.03, 0.08, 0.06, 0.29, 0.03, 0.06, 0.02, 0.01, 0.01, 0.0, 0.03, 0.0, 0.03, 0.0, 0.0, 0.08, 0.32, 0.06, 0.01, 0.15, 0.16, 0.04, 0.04, 0.36, 0.06, 0.04, 0.03, 0.0, 0.0, 0.03, 0.0, 0.04, 0.01, 0.0, 0.01, 0.0, 0.02], "other_optical_frequencies_cm-1": [26, 28, 33, 40, 44, 47, 61, 62, 64, 65, 75, 80, 90, 94, 103, 107, 127, 130, 135, 147, 165, 166, 199, 206, 218, 224, 251, 253, 328, 332, 370, 375, 387, 387, 426, 446, 462, 471, 488, 504, 673, 676, 696, 706, 1170, 1173, 3391, 3392], "highest_polar_longitudinal_frequency_cm-1": 3433}, "structure": {"cell": {"a": 15.815, "b": 4.864, "c": 13.723, "beta": 93.59}, "sites": [["Rb", "8f", 0.1499, 0.1062, 0.3694], ["H", "8f", 0.1814, 0.1399, 0.1274], ["Te", "8f", 0.0876, 0.4673, 0.6227], ["O", "8f", 0.1872, 0.3241, 0.1565], ["F", "8f", 0.0287, 0.1812, 0.1468], ["F", "8f", 0.1008, 0.3785, 0.7657], ["F", "8f", 0.1006, 0.3921, 0.9862], ["F", "8f", 0.1786, 0.1822, 0.5896]], "relaxed_in": "r²SCAN", "starting_structure": "a calculated one from the Materials Project"}, "ground_state": {"method": "r²SCAN", "program": "dft", "energy_above_hull_meV_per_atom": 0, "magnetic_order": "none"}, "notes_on_the_results": {"notes": ["Of the 3.49 that the ions add to the mean permittivity, 0.82 comes from the vibration at 76 cm⁻¹ (kinetic energy 66% Rb and 21% F), 0.36 from that at 407 cm⁻¹ (71% F and 21% Te) and 0.32 from that at 254 cm⁻¹ (70% F and 27% Te). The lowest vibration that adds 0.1 or more is at 52 cm⁻¹ (44% F, 40% Rb and 14% Te), and adds 0.10. The polar vibrations' mean frequency, weighted by what each adds and taken over inverse squares, is 100 cm⁻¹. That leaves out those under 52 cm⁻¹, which together add only 0.06.", "The lowest optical vibration's kinetic energy is 44% Te, 26% Rb and 24% F, and the highest one's 94% H.", "The structure's symmetry forbids piezoelectricity.", "The remaining notes are on the crystal's structure and ground state.", "The crystal's relaxation began in space group Cc with 32 atoms in the primitive cell, and ended within 0.03 Å of the higher symmetry of space group C2/c."], "on_the_method": {"known_error": "In our tests against measurements, in r²SCAN, electronic permittivities of main-group and closed-shell compounds were typically 4% too high (65 crystals), and static ones under 20 were 4% off (85, mostly measured at room temperature), but no tested crystal was molecular or hydrogen-bonded."}}, "run_times": {"this_property": ["r²SCAN DFPT Γ-point phonons, permittivity and Born charges with their ground state (32 atoms, 24 k-points, further k-points of its own for the field's response): 3.0 min on 16 vCPUs (Intel Xeon)."]}}